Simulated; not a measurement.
{"step": "Al(CH3CH(CH2)CH3)3F* → Al(CH3CH(CH2)CH3)3* + F*", "abbreviations": {"CH3CH(CH2)CH3": "isobutyl, C4H9"}, "face": "IrAl(110)", "about": "Part of a network of reactions for the thermal atomic layer deposition of IrAl on itself. The slab was cut from the crystal at rev-vdW-DF2's lattice (a = 3.006 Å), and is 6.5 Å thick, with its lowest 50% of atoms held and Al and Ir outermost. In rev-vdW-DF2 it had the lowest surface energy, by only 1 to 3%, of 8 endings of 5 low-index faces that aren't polar, each in its smallest cell, at chemical potentials midway between those of the film's equilibria with its two neighbouring solids. In rev-vdW-DF2's tests of this slab with Cl, CO and an adatom, a finer k-mesh than the energies' moved an energy of adsorption by up to 0.04 eV (2.2%), a wider cell (where the site was the same) by 0.02 eV (1.0%), and more held layers by 0.08 eV (4.1%), where the percentages are of those energies' mean size.", "method": "Plane-wave PAW DFT in our DFT code. rev-vdW-DF2 made the structures and vibrations, from starts that learned potentials proposed, and r²SCAN+rVV10, optB88-vdW and RPBE are single points on those structures. optB88-vdW is close kin to rev-vdW-DF2, so their agreement shows little, and RPBE has no dispersion, so it binds large fragments too weakly. A star marks what is adsorbed. Each fragment is alone in its cell on a clean face, where a film that grows is crowded and rough. Energies are electronic, with no zero-point energy unless they say so. The slab is Al56Ir56, with its lowest 56 atoms held, in a cell of 1.79 nm² by 25 Å, with a dipole correction. Its k-mesh is 2×2 shifted for structures and 2×2 shifted for energies, which are extrapolated from a Gaussian smearing of 0.2 eV. Each energy had a search for lower electronic states. rev-vdW-DF2's also tested for a magnet, and the other methods have spin only where it found one. Wavenumbers are with the slab held still, so by the reduced mass the stretch of a bond to one of its atoms is too low, by up to about half where that atom is much the lighter. Reactants and products are each at their lowest found, and apart, from runs that aren't among those timed here. For a metal complex that any cycle doses, a whole silane, H2, O2, O3 and N2O, that is only among the forms in which it lands from the gas. Atoms count as bonded within 1.22 times the sum of their covalent radii plus 0.1 Å, and hollows of different stacking aren't told apart.", "search": "The learned potential PET-MAD began 18 scans and 40 guesses with the bonds half made, and refined the lowest, which it also tried at 24 other places. Another learned potential climbed from 32 copies of the lowest tops. A second search began from a low pose of Al(CH3CH(CH2)CH3)3F* that DFT had relaxed. DFT tried 2 of the lowest paths, and a lower one may exist. Moves between sites and conformers are taken to be faster than the step. One calculator jumped between all these structures, which is the likely cause of any warning on its trajectory's energy.", "known_errors": ["Against 15 barriers of small molecules on Ru, Rh, Ir and NiAl, derived from measurements (three are those of functionals that match molecular beams, one of them RPBE), the mean absolute error was 0.41 eV (46% of the mean size) in rev-vdW-DF2, 0.50 (55%) in r²SCAN+rVV10, 0.35 (39%) in optB88-vdW and 0.16 (18%) in RPBE. On average rev-vdW-DF2 put the 7 from the gas 0.56 eV (77%) too low, the 5 splittings on the surface 0.29 eV (31%) too low and the 3 recombinations 0.28 eV (22%) too high. In rev-vdW-DF2, 29 differences between them of over 0.2 eV (0.87 on average) were 58% off, and 86% had the right sign. So rev-vdW-DF2 missed our pass mark (0.2 eV and 25%, with differences under 50% off and 85% right in sign). RPBE met it. Trends between faces are barely tested. No measured case had a halogen, a precursor or a large ligand, or was on Mo or a silicide.", "In all 26 whole reactions that were checked against tabulated enthalpies (of metal halides, carbonyls and RuO₄), all four methods put the way from the gaseous precursor to the film too far uphill, by a mean 1.6 to 1.9 eV a molecule (47% to 57% of the mean size). Their spread doesn't show this error, and how it's shared among the steps is unknown.", "A random 162 steps were searched again on PET-MAD alone, about three times as hard and from another seed. In rev-vdW-DF2 its top was over 0.1 eV lower (about 14% of a typical barrier) in 24, and that much higher in 11. Only 10 of the lower ones were converged saddles that lead to the products, and those were at most 0.5 eV lower.", "As a test of the program alone, VASP made r²SCAN+rVV10 single points on the same structures for 1099 steps of smaller fragments without spin. Its barriers differed from our DFT code's by a mean 0.004 eV (0.6% of their mean size), and by at most 0.03."], "outcome": "The top is a saddle that was converged on DFT's forces, with a negative curvature along its mode. DFT relaxations from its two sides gave the structures before and after it. Those could stop at 0.05 eV/Å, so either may be a shelf and no true minimum.", "top_above_the_reactants_eV": {"rev-vdW-DF2": 1.2, "r²SCAN+rVV10": 1.21, "optB88-vdW": 1.22, "RPBE": 1.53, "range": "0.33 eV, 26% of their mean size (0.02 eV without RPBE)"}, "reaction_energy_eV": {"rev-vdW-DF2": 0.71, "r²SCAN+rVV10": 0.8, "optB88-vdW": 0.72, "RPBE": 0.84, "range": "0.13 eV, 17% of their mean size (0.09 eV without RPBE)", "signs": "agree"}, "rates": {"about": "By transition-state theory, at kT/h over the highest in free energy of the top and the two sides, with no tunnelling, diffusion or count of equivalent paths. Where two fragments meet, a constant is per site, and is to be multiplied by both coverages. The adsorbate's atoms vibrate harmonically on a rigid slab, with imaginary modes and those under 50 cm⁻¹ raised to that, which understates the entropy of what is loosely bound.", "°C": [200, 300, 400], "forward": {"rev-vdW-DF2_zero_point_change_to_the_top_eV": -0.18, "rev-vdW-DF2_prefactor_over_the_top_at_300_°C_per_s": "2.4e+12", "log10_rate_constant_per_s": {"rev-vdW-DF2": [1.5, 3.4, 4.8], "r²SCAN+rVV10": [1.4, 3.4, 4.8], "optB88-vdW": [1.2, 3.2, 4.6], "RPBE": [-2.0, 0.5, 2.4], "range": [3.5, 2.9, 2.4], "range_without_RPBE": [0.3, 0.2, 0.2]}}, "backward": {"rev-vdW-DF2_zero_point_change_to_the_top_eV": 0.0, "rev-vdW-DF2_prefactor_over_the_top_at_300_°C_per_s": "3.3e+12", "log10_rate_constant_per_s": {"rev-vdW-DF2": [7.2, 8.2, 8.8], "r²SCAN+rVV10": [8.1, 8.9, 9.5], "optB88-vdW": [7.1, 8.0, 8.7], "RPBE": [5.1, 6.4, 7.4], "range": [3.0, 2.5, 2.1], "range_without_RPBE": [1.0, 0.9, 0.8]}}}, "in_rev-vdW-DF2": {"apart": {"Al(CH3CH(CH2)CH3)3F*": "C to 1 Ir; F to 1 Al", "Al(CH3CH(CH2)CH3)3*": "Al to 1 Ir; H to 1 Ir (×2)", "F*": "F to 1 Al"}, "along_the_path": {"before": {"eV_against_the_top_on_the_structures_mesh": -0.79, "parting_Al1–F41_Å": 1.85, "bonded": "F to 1 Al"}, "top": {"eV_against_the_top_on_the_structures_mesh": 0.0, "parting_Al1–F41_Å": 2.56, "bonded": "Al to 1 Ir; F to 1 Al"}, "after": {"eV_against_the_top_on_the_structures_mesh": -0.09, "parting_Al1–F41_Å": 3.67, "bonded": "Al to 1 Al and 1 Ir; H to 1 Ir; F to 1 Al"}}, "at_the_top": {"bonds_to_the_slab_Å": {"Al1–Ir(s)": [2.81], "F41–Al(s)": [1.72]}, "own_bonds_Å": {"Al1–C2": 2.07, "C2–C5": 1.52, "C5–C7": 1.53, "C5–C11": 1.53, "Al1–C15": 2.06, "C15–C18": 1.52, "C18–H19": 1.19, "C18–C20": 1.52, "C18–C24": 1.53, "Al1–C28": 2.02, "C28–C31": 1.53, "C31–C33": 1.54, "C31–C37": 1.52}, "bader_charge_e": -0.73, "bader_charges_e": {"Al1": 2.16, "C2": -0.56, "C5": 0.08, "C7": 0.02, "C11": 0.02, "C15": -0.61, "C18": 0.06, "C20": 0.02, "C24": 0.01, "C28": -0.61, "C31": 0.1, "C33": 0.02, "C37": 0.01, "F41": -0.9}, "work_function_eV": {"clean": 5.18, "with_it": 4.98}, "d_band_centre_of_the_bonded_atoms_when_clean_eV": -1.7, "largest_move_of_a_slab_atom_Å": 0.11, "wavenumbers_cm-1": "71i 40 45 49 57 73 75 88 90 96 101 111 127 140 154 159 180 194 203 212 234 237 245 271 276 296 298 311 342 355 382 391 407 414 427 528 528 542 550 565 603 640 795 809 829 876 879 895 919 923 928 938 942 946 954 969 981 1000 1029 1049 1074 1097 1102 1125 1134 1137 1148 1171 1190 1194 1220 1229 1253 1270 1282 1302 1324 1330 1339 1344 1349 1351 1363 1370 1385 1409 1416 1418 1420 1427 1430 1439 1440 1442 1445 1450 1941 2494 2625 2801 2837 2854 2858 2863 2874 2910 2922 2929 2930 2931 2936 2938 2953 2974 2978 2983 2985 2986 2993 2996 2998 2999 3065", "structure_Å": "Al1 0.00 0.00 2.58; C2 0.59 1.92 3.08; H3 1.54 2.06 2.53; H4 0.87 1.69 4.14; C5 -0.19 3.22 3.08; H6 -0.44 3.50 2.02; C7 -1.55 3.15 3.78; H8 -2.04 4.14 3.78; H9 -2.23 2.44 3.28; H10 -1.43 2.82 4.83; C11 0.64 4.39 3.60; H12 1.60 4.47 3.07; H13 0.86 4.25 4.67; H14 0.10 5.35 3.48; C15 1.83 -0.88 2.96; H16 2.64 -0.24 2.57; H17 1.81 -0.63 4.05; C18 2.24 -2.33 2.86; H19 2.02 -2.70 1.75; C20 1.46 -3.28 3.76; H21 1.69 -3.05 4.81; H22 0.38 -3.19 3.61; H23 1.75 -4.33 3.58; C24 3.74 -2.53 3.06; H25 4.05 -3.58 2.92; H26 4.32 -1.90 2.36; H27 4.02 -2.22 4.08; C28 -1.40 -0.44 3.96; H29 -1.97 0.48 4.15; H30 -0.74 -0.55 4.85; C31 -2.39 -1.60 3.95; H32 -1.87 -2.55 3.74; C33 -3.10 -1.76 5.31; H34 -3.66 -0.84 5.56; H35 -2.37 -1.93 6.11; H36 -3.82 -2.60 5.31; C37 -3.45 -1.41 2.88; H38 -4.18 -2.24 2.81; H39 -4.00 -0.47 3.01; H40 -2.93 -1.35 1.86; F41 -0.59 -2.38 1.81; Ir(s) -0.40 0.45 -0.17; Al(s) -0.43 -2.16 0.11"}}, "notes": ["Whatever has over nine atoms other than H is in a wider cell than the rest. Each energy is taken against its own cell's clean slab."], "run_times": ["a search for a fragment's poses with the learned potential PET-MAD (153 atoms): 2,216 s on 16 vCPUs (Intel Xeon).", "a search for a step's saddles with the learned potential PET-MAD, 2 runs (153 atoms): 2,764 to 3,557 s each on 16 vCPUs (AMD EPYC).", "rev-vdW-DF2 search for a saddle and its ends in our DFT code, with the learned potential PET-MAD choosing the steps, 2 runs (153 atoms): 9,852 to 10,247 s each on 16 vCPUs (AMD EPYC).", "rev-vdW-DF2 relaxation of a slab in our DFT code (112 atoms): 81 s on 16 vCPUs (AMD EPYC).", "rev-vdW-DF2 single point on a slab in our DFT code, with a search for lower electronic states, 3 runs (112 to 153 atoms): 57 to 1,246 s each on 16 vCPUs (AMD EPYC, Intel Xeon).", "r²SCAN+rVV10 single point on a slab in our DFT code, with a search for lower electronic states, 2 runs (112 to 153 atoms): 245 to 402 s each on 16 vCPUs (AMD EPYC, Intel Xeon).", "optB88-vdW single point on a slab in our DFT code, with a search for lower electronic states, 2 runs (112 to 153 atoms): 68 to 75 s each on 16 vCPUs (AMD EPYC).", "RPBE single point on a slab in our DFT code, with a search for lower electronic states, 2 runs (112 to 153 atoms): 50 to 192 s each on 16 vCPUs (AMD EPYC, Intel Xeon).", "searches for saddles and their ends with a learned potential, and not DFT (153 atoms): 28 s on one shared H100.", "rev-vdW-DF2 force constants of an adsorbate by finite differences in our DFT code, 7 runs (153 atoms): 823 to 3,808 s each on 16 vCPUs (AMD EPYC, Intel Xeon)."]}